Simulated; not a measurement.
{"formula": "LiPr2(CN2)2F3", "space_group": "C2/c", "property": "effective masses", "method": {"name": "r²SCAN without spin–orbit coupling or phonons, as the bare bands' conductivity masses, averaged over each edge's carriers at 300 K", "program": "Our DFT code and BoltzTraP2 26.3.1"}, "notes": ["A carrier's mass is the harmonic mean over directions.", "The distance to the next band is the least at one k-point, among the states within 0.1 eV of the edge.", "Real 4f levels, which are left out, can lie within the gap, and then take the place of a band edge.", "Coordinates of k are in the reciprocal axes of the conventional cell.", "The remaining notes are on the crystal's structure and ground state.", "Pr is calculated as trivalent, with its 4f electrons held in the core, so their moment and levels are left out. Its PAW file is pslibrary's, regenerated with an added f projector that was set by agreement with VASP.", "Pr's filled 4f level can really lie above the anions' bands, and narrow the gap greatly.", "The gap in r²SCAN is usually too narrow, unless a real 4f level lies inside it."], "caution": "Some of these results are doubtful; see the notes after them.", "values": {"electron_mass_mₑ": 1.3, "electron_masses_by_direction_mₑ": {"at 15° from c": 1.1, "along b": 1.3, "at 15° from the normal to the bc plane": 1.6}, "electron_density_of_states_mass_mₑ": 1.3, "effective_density_of_conduction_states_at_300_K_per_cm3": 3.9e+19, "conduction_bottom_at": "Γ", "distance_to_the_next_conduction_band_eV": 0.58, "hole_mass_mₑ": 5.4, "hole_masses_by_direction_mₑ": {"normal to the bc plane": 2.9, "along b": 7.6, "along c": 12}, "hole_density_of_states_mass_mₑ": 8.0, "effective_density_of_valence_states_at_300_K_per_cm3": 5.7e+20, "valence_top_at": "zone-boundary point k = (1, 0, 0)", "distance_to_the_next_valence_band_eV": 0.0}, "structure": {"cell": {"a": 11.631, "b": 6.591, "c": 8.531, "beta": 115.26}, "sites": [["Li", "4e", 0, 0.0947, 0.25], ["Pr", "8f", 0.2133, 0.4953, 0.3322], ["C", "8f", 0.0241, 0.2504, 0.9528], ["N", "8f", 0.086, 0.2017, 0.6331], ["N", "8f", 0.1364, 0.2997, 0.0362], ["F", "4e", 0, 0.3929, 0.25], ["F", "8f", 0.1862, 0.1227, 0.3654]], "relaxed_in": "r²SCAN", "starting_structure": "a calculated one from the Materials Project"}, "ground_state": {"method": "r²SCAN", "program": "our DFT code", "energy_above_hull_meV_per_atom": 0, "magnetic_order_without_4f_moments": "none"}, "notes_on_the_results": {"on_the_method": {"known_error": "We have no test on bands as narrow as its holes', whose masses depend strongly on the functional, and whose real carriers often hop as small polarons."}}, "run_times": {"this_property": ["Our DFT code, r²SCAN single point with band energies, 5 runs (24 atoms, 30 k-points): from 9 s (bands at 58 k-points) to 47 s (bands at 299 k-points) on 16 vCPUs (AMD EPYC), summing to 1.9 min.", "BoltzTraP2, band interpolation and Boltzmann transport (24 atoms, 6 bands, 444 irreducible k-points): 5 s on 4 vCPUs (AMD EPYC).", "Together these used 32 vCPU-minutes."]}}